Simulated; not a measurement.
{"formula": "Y2Pt4ZnSn3", "space_group": "P-4m2", "property": "electric field gradients and quadrupole couplings", "method": {"name": "r²SCAN", "program": "dft", "known_error": "These runs use's own PAW data, which differ from the ground state's."}, "notes": ["The gradients are for atoms at rest. Vzz is the tensor's principal value of largest size. A coupling is the size of eQVzz/h, for the isotope's tabulated quadrupole moment Q (Stone, IAEA, INDC(NDS)-0833, 2021). A site's number counts its element's sites in the structure's order.", "Spin–orbit coupling is left out, which can move the gradients at and beside Pt and Sn. In our tests it moved some heavy elements' by next to nothing, and Bi's in Bi₂Se₃ by over half."], "caution": "Some of these results are doubtful; see the notes after them.", "structure": {"cell": {"a": 4.313, "c": 11.162}, "sites": [["Y", "2g", 0, 0.5, 0.2637], ["Pt", "1a", 0, 0, 0], ["Pt", "1b", 0.5, 0.5, 0], ["Pt", "2g", 0, 0.5, 0.635], ["Zn", "1c", 0.5, 0.5, 0.5], ["Sn", "1d", 0, 0, 0.5], ["Sn", "2g", 0, 0.5, 0.8634]], "relaxed_in": "r²SCAN", "starting_structure": "a guess, made by putting other elements into a known structure and scaling its cell"}, "values": {"sites": {"Y": {"Vzz_1e21_V_per_m2": 5.19, "asymmetry": 0.23}, "Pt1": {"Vzz_1e21_V_per_m2": 0.81, "asymmetry": 0.0, "Vzz_axis": "along c"}, "Pt2": {"Vzz_1e21_V_per_m2": 1.29, "asymmetry": 0.0, "Vzz_axis": "along c"}, "Pt3": {"Vzz_1e21_V_per_m2": -9.84, "asymmetry": 0.27, "Vzz_axis": "at right angles to c"}, "Zn": {"Vzz_1e21_V_per_m2": -1.79, "asymmetry": 0.0, "isotope": "67Zn", "quadrupole_coupling_size_MHz": 5.28, "highest_NQR_line_MHz": 1.58}, "Sn1": {"Vzz_1e21_V_per_m2": -1.43, "asymmetry": 0.0}, "Sn2": {"Vzz_1e21_V_per_m2": -6.14, "asymmetry": 0.25}}}, "ground_state": {"method": "r²SCAN", "program": "dft", "energy_above_hull_meV_per_atom": 123, "magnetic_order": "none"}, "notes_on_the_results": {"notes": ["At Pt1, a coarser mesh of k-points changes the gradient by 15%.", "At Pt2, a coarser mesh of k-points changes the gradient by 8%.", "By Löwdin's projections in the DFT code, Pt1's d orbitals hold 9.11 electrons, and dxy + dx²−y² − (dxz + dyz)/2 − dz² is −0.01, with z along the axis of Vzz; Pt2's d orbitals hold 9.10 electrons, and dxy + dx²−y² − (dxz + dyz)/2 − dz² is 0.00, with z along the axis of Vzz; Pt3's d orbitals hold 9.14 electrons, and dxy + dx²−y² − (dxz + dyz)/2 − dz² is +0.03, with z along the axis of Vzz. These counts move charge from anions to cations, so they compare only between sites with like neighbours, and to about 0.03 electron. A positive imbalance makes Vzz more positive, but uneven p orbitals, which aren't counted, often outweigh it.", "The gradient at Pt1, Pt2 and Pt3 is what is left of large parts that cancel.", "At Y, Zn, Sn1 and Sn2, a coarser mesh of k-points may change the gradient by up to a quarter, or by 0.04 × 10²¹ V/m² where it is small.", "We haven't compared a gradient at Pt1, Pt2 and Pt3 with measurement, so the known error doesn't cover it."]}, "run_times": {"this_property": ["r²SCAN single point with electric field gradients (10 atoms, 1,960 k-points): 3.2 min on 4 vCPUs (Intel Xeon).", "r²SCAN single point with electric field gradients on a coarser k-mesh as a check (10 atoms, 968 k-points): 2.2 min on 4 vCPUs (Intel Xeon).", "r²SCAN single point (10 atoms, 384 k-points): 24 s on 4 vCPUs (AMD EPYC).", "Together these used 23 vCPU-minutes."]}}